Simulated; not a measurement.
{"formula": "Ta2MoIr", "space_group": "Fm-3m", "property": "Mössbauer parameters", "of": {"nucleus": "193Ir"}, "method": {"name": "r²SCAN", "program": "dft", "known_error": "In our tests its isomer shifts missed 7 measured ones by 0.12 mm/s on average, of a range of 2.5, but none was in an alloy."}, "notes": ["The parameters are for atoms at rest. They are calculated with harder PAW data than usual. Velocities are for the γ ray of 73 keV.", "The isomer shift is against Ir metal, from the density at the nucleus by a straight line that is fitted to the measured shifts of 7 sites. So few sites make the known error itself unsure, and five of them are complex ions, which we calculated in salts of our own choice.", "The values leave out spin–orbit coupling."], "structure": {"cell": {"a": 6.383}, "sites": [["Ta", "8c", 0.25, 0.25, 0.25], ["Mo", "4a", 0, 0, 0], ["Ir", "4b", 0.5, 0.5, 0.5]], "relaxed_in": "r²SCAN", "starting_structure": "a calculated one from the Materials Project"}, "values": {"sites": {"Ir": {"isomer_shift_mm_per_s": 1.11, "quadrupole_splitting_mm_per_s": 0}}}, "ground_state": {"method": "r²SCAN", "program": "dft", "energy_above_hull_meV_per_atom": 31, "magnetic_order": "none"}, "notes_on_the_results": {"notes": ["By Löwdin's projections, Ir's d orbitals hold 7.80 electrons. These counts move charge from anions to cations, so they compare only between sites with like neighbours, and to about 0.03 electron."]}, "run_times": {"this_property": ["r²SCAN single point with electric field gradients, 2 runs (4 atoms, 800 eV cutoff): 33 s (18×18×18 k-mesh) and 77 s (25×25×25 k-mesh) on 4 vCPUs (AMD EPYC).", "r²SCAN single point (4 atoms, 15×15×15 k-mesh): 9 s on 4 vCPUs (AMD EPYC).", "Together these used 7.9 vCPU-minutes."]}}